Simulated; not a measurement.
{"formula": "Fe4Ni7Rh", "space_group": "P-1", "property": "orbital make-up of the electronic states", "method": {"name": "r²SCAN, with Löwdin's projections of the states", "program": "our DFT code", "known_error": "In our tests on 61 crystals, our DFT code and VASP agreed within 0.05 eV on a centre and 1 point on a share nine times in ten, but another choice of orbitals often changes a share by 10 to 60% of itself, and typically moves a centre by 0.1 eV, or by 0.3 for an early metal's d and 0.7 for a metal's p."}, "notes": ["Our DFT code projects the states on free atoms' orbitals, made orthogonal by Löwdin's method, and our own script averages over energy, so counts and shares are approximate.", "A shell's centre is the mean energy of the middle 80% of its filled states, over all its element's atoms, and its marks are the means around their 10% and 90% points. Its count includes its share of the bonds, so a formally empty shell has one too.", "Energies are from the Fermi level, and states are counted down to −12 eV. A shell may have gaps between its marks, so its centre is a mean and needn't be a level. Weight in a distant band can pull a mark far out, and the centre too.", "Densities of states are of both spins, and are converged to about 5%, except beside narrow peaks and in dips. Those at the Fermi level are averaged over about 0.1 eV, so beside a steep edge they take in its tail.", "The rest of the states lies in shells that aren't named, such as most elements' outer s, or in no orbital, as between the atoms. Most metals' empty p shells aren't projected on, so their neighbours' counts and shares take in part of that weight.", "The remaining notes are on the crystal's structure and ground state.", "r²SCAN puts the magnetic metals Cr, Fe and Co too low in energy beside many of their compounds, so one that has been made can seem unstable, most of all where that element is among its competing phases.", "r²SCAN can give a metal moments that are too large, or that the real one lacks, and can choose the wrong order."], "values": {"filled_shells": {"Fe 3d": {"electrons_per_atom": 6.6, "centre_eV": -3.36, "lower_mark_eV": -5.3, "upper_mark_eV": -1.1}, "Ni 3d": {"electrons_per_atom": 8.8, "centre_eV": -2.3, "lower_mark_eV": -4.3, "upper_mark_eV": -0.9}, "Rh 4d": {"electrons_per_atom": 8.4, "centre_eV": -3.1, "lower_mark_eV": -5.3, "upper_mark_eV": -0.9}}, "states_at_the_fermi_level_per_eV_per_atom": 0.66, "mean_states_per_eV_per_atom_in_ranges_from_the_fermi_level": {"−1.5 to 0 eV": 1.44, "−0.3 to 0 eV": 0.7, "0 to 0.3 eV": 0.66, "0 to 1.5 eV": 0.83}, "shares_at_the_fermi_level_percent": {"Ni 3d": 50, "Fe 3d": 30, "Rh 4d": 6, "the rest": 15}, "states_at_the_fermi_level_per_eV_per_atom_of_its_element": {"Fe 3d": 0.59, "Ni 3d": 0.56, "Rh 4d": 0.46}}, "structure": {"cell": {"a": 5.042, "b": 5.62, "c": 5.676, "alpha": 95.87, "beta": 116.74, "gamma": 102.89}, "sites": [["Fe", "2i", 0.0122, 0.3224, 0.3493], ["Fe", "2i", 0.2632, 0.6695, 0.1819], ["Ni", "1a", 0, 0, 0], ["Ni", "2i", 0.2443, 0.3409, 0.8378], ["Ni", "2i", 0.2464, 0.998, 0.4919], ["Ni", "2i", 0.4974, 0.6639, 0.6669], ["Rh", "1d", 0.5, 0, 0]], "relaxed_in": "r²SCAN", "starting_structure": "a calculated one from the Alexandria database"}, "ground_state": {"method": "r²SCAN", "program": "our DFT code", "energy_above_hull_meV_per_atom": 65, "magnetic_order": "ferromagnetic"}, "notes_on_the_results": {"notes": ["Within 1.5 eV of the Fermi level the density of states, per eV and atom and averaged over about 0.1 eV, is highest (2.70) at −1.35 eV. Within 1.5 eV of the Fermi level it is lowest (0.64) at +0.30 eV."]}, "run_times": {"this_property": ["Our DFT code, r²SCAN single point with density of states (12 atoms, 392 k-points, 2,535-point k-mesh for the density of states, spin-polarised): 3.8 min on 16 vCPUs (AMD EPYC)."]}}